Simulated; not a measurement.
{"formula": "La5IrSb2", "space_group": "Pnma", "property": "Mössbauer parameters", "of": {"nucleus": "121Sb"}, "method": {"name": "r²SCAN+rVV10", "program": "dft", "known_error": "In our tests its isomer shifts missed 16 measured ones by 0.5 mm/s on average, and its quadrupole couplings missed 83 measured ones of various elements, three of them Sb's, by 10% in the median."}, "notes": ["The parameters are for atoms at rest. Velocities are for the γ ray of 37.13 keV. The coupling is eQVzz, for the ground level's tabulated quadrupole moment Q of −543 mb (Stone, IAEA, INDC(NDS)-0833, 2021).", "The isomer shift is against InSb, from the density at the nucleus by a straight line that is fitted to the measured shifts of 16 sites. In our tests that line put InSb itself at +0.47 mm/s, and not at zero. How well it ranks similar crystals hasn't been tested.", "Spin–orbit coupling is left out, which can move the gradients at and beside Ir and Sb. In our tests it moved some heavy elements' by next to nothing, and Bi's in Bi₂Se₃ by over half."], "values": {"sites": {"Sb": {"isomer_shift_mm_per_s": 1.44, "quadrupole_coupling_mm_per_s": 2.31, "Vzz_1e21_V_per_m2": -5.28, "asymmetry": 0.11, "Vzz_axis": "at 45° to its shortest bond (to La)"}}}, "structure": {"cell": {"a": 12.885, "b": 9.231, "c": 8.345}, "sites": [["La", "4c", 0.0037, 0.25, 0.0514], ["La", "4c", 0.1997, 0.25, 0.6245], ["La", "4c", 0.2944, 0.25, 0.152], ["La", "8d", 0.0641, 0.5396, 0.3145], ["Ir", "4c", 0.0123, 0.25, 0.4306], ["Sb", "8d", 0.1721, 0.0074, 0.9237]], "relaxed_in": "r²SCAN+rVV10", "starting_structure": "a calculated one from the Alexandria database"}, "ground_state": {"method": "r²SCAN+rVV10", "program": "dft", "energy_above_hull_meV_per_atom": 0, "magnetic_order": "none"}, "notes_on_the_results": {"notes": ["By Löwdin's projections, Sb's valence shell holds 1.51 s and 3.84 p electrons, of which the p orbital along the axis of Vzz holds 1.28 electrons, and the two across it 1.28 each on average. These counts move charge from anions to cations, so they compare only between sites with like neighbours, and to about 0.03 electron. In our tests an imbalance of under 0.2 electron followed the gradient poorly. In a few test crystals an s electron was worth about −19 mm/s of shift, and a p electron +1."]}, "run_times": {"this_property": ["r²SCAN+rVV10 single point with electric field gradients, 2 runs (32 atoms): 81 s (72 k-points) and 1.9 min (96 k-points) on 16 vCPUs (Intel Xeon).", "r²SCAN+rVV10 single point (32 atoms, 96 k-points): 2.2 min on 16 vCPUs (Intel Xeon).", "Together these used 87 vCPU-minutes."]}}